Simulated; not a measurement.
{"formula": "TaMnAl2", "space_group": "P4mm", "property": "plasma frequency and Fermi velocity", "method": {"name": "r²SCAN", "program": "The DFT code and BoltzTraP2 26.3.1", "known_error": "In our tests on 28 metals, its plasma frequencies missed the measured ones by 13% in the median and were mostly too high, most of all in the magnets Fe and FeSn, at 1.7 and 2.6 times the measured."}, "notes": ["BoltzTraP2 interpolated the bands from 312 irreducible k-points. The sums over the Fermi surface are at 300 K, without spin–orbit coupling. The plasma frequency is Drude's, unscreened. All electrons are taken to have one mean free path λ, which isn't calculated. Correlations that make electrons heavier are left out."], "values": {"plasma_frequency_eV": 3.04, "rms_fermi_velocity_1e5_m_per_s": 3.34, "resistivity_times_mean_free_path_1e-16_ohm_m2": 18.9, "lowest_plasma_frequency_eV": 2.44, "highest_plasma_frequency_eV": 3.3, "resistivity_times_mean_free_path_along_best_axis_1e-16_ohm_m2": 16.7, "resistivity_times_mean_free_path_along_worst_axis_1e-16_ohm_m2": 25.8}, "structure": {"cell": {"a": 3.076, "c": 6.094}, "sites": [["Ta", "1a", 0, 0, 0], ["Mn", "1b", 0.5, 0.5, 0.2312], ["Al", "1a", 0, 0, 0.4503], ["Al", "1b", 0.5, 0.5, 0.7146]], "relaxed_in": "r²SCAN", "starting_structure": "a calculated one from the Alexandria database"}, "ground_state": {"method": "r²SCAN", "program": "dft", "energy_above_hull_meV_per_atom": 196, "magnetic_order": "none"}, "notes_on_the_results": {"notes": ["The plasma frequency is 3.30 eV in the ab plane and 2.44 along c, with a root mean square of 3.04. On their own k-mesh, these sums have 0.46 states per eV and atom at the Fermi level.", "The resistivity times λ is 16.7 × 10⁻¹⁶ Ω m² in the ab plane and 25.8 along c, with a harmonic mean of 18.9."]}, "run_times": {"this_property": ["r²SCAN single point with band energies, 3 runs (4 atoms, 810 k-points): from 13 s (bands at 312 k-points) to 18 s (bands at 126 k-points) on 4 vCPUs (Intel Xeon), summing to 45 s.", "BoltzTraP2, band interpolation and Boltzmann transport, 2 runs (4 atoms, 3 bands): 4 s (126 irreducible k-points) and 5 s (312 irreducible k-points) on 4 vCPUs (AMD EPYC).", "Together these used 3.6 vCPU-minutes."]}}